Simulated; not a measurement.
{"formula": "NbPt9Ga2", "space_group": "P4/mmm", "property": "optical response and colour of a metal", "method": {"name": "r²SCAN", "program": "dft", "known_error": "In our tests on 21 metals, its reflectance near 633 nm missed the measured one by 4 percentage points in the median, but by 19 to 28 in copper, TiN and AuAl₂, and in an earlier test by 38 in VN."}, "notes": ["The spectrum is that of independent particles, without local fields or spin–orbit coupling. The free electrons' damping isn't calculated, but taken as 0.1 eV. The transitions between bands are smeared by 0.1 eV, and their lifetimes, which would smooth peaks and dips, are left out.", "A reflectance is a flat surface's at normal incidence, and the colour is that of its mirror reflection in daylight. They and ε are means over polarisations. The film is free-standing and has that mean ε, and the sunlight is AM1.5G. The sphere is far smaller than the wavelength, and a value for a range is a mean over photon energy.", "The lowest plasmon is taken as the first energy at which ε₁ rises through zero with an ε₂ under 2, or under 5 if that zero is sharp."], "structure": {"cell": {"a": 3.94, "c": 11.756}, "sites": [["Nb", "1a", 0, 0, 0], ["Pt", "1c", 0.5, 0.5, 0], ["Pt", "2e", 0, 0.5, 0.5], ["Pt", "2h", 0.5, 0.5, 0.3325], ["Pt", "4i", 0, 0.5, 0.165], ["Ga", "2g", 0, 0, 0.3419]], "relaxed_in": "r²SCAN", "starting_structure": "a calculated one from the Alexandria database"}, "values": {"unscreened_plasma_energy_of_free_electrons_eV": 2.8, "polarisation_of_plasmon_and_onset": "none, as they are those of the mean ε", "lowest_plasmon_eV": null, "interband_onset_eV": null, "reflectance_percent": {"450 nm": 62, "550 nm": 62, "633 nm": 59, "650 nm": 59}, "permittivity_at_633_nm": {"ε1": 14, "ε2": 37}, "interband_ε2": {"0.5 eV": 23, "0.75 eV": 30, "1 eV": 35, "1.25 eV": 40, "1.5 eV": 36, "2 eV": 37, "3 eV": 23, "5 eV": 7.7}, "colour_CIELAB": {"L*": 83, "a*": -2, "b*": 0, "C*": 2}, "sunlight_absorbed_by_an_opaque_piece_percent": 40, "daylight_through_a_10_nm_film_percent": 10, "width_of_hyperbolic_range_eV": 0.0, "absorption_of_a_small_sphere_in_water_um2_per_um3": {"400 to 700 nm": 8.1, "700 to 1350 nm": 2.6}, "mean_interband_ε2_from_800_to_2500_nm": 33}, "ground_state": {"method": "r²SCAN", "program": "dft", "energy_above_hull_meV_per_atom": 0, "magnetic_order": "none"}, "notes_on_the_results": {"notes": ["The free electrons' plasma energy is 2.80 eV (2.8 across c and 2.9 along c). The mean ε₁ first rises through zero at 0.39 eV, but with an ε₂ of 39 that is too damped to count as a plasmon. The mean ε has no plasmon up to 24 eV.", "Up to 8 eV, the mean ε₂ of the transitions between bands has local peaks of 40 at 1.3 eV and 40 at 2.2 eV. It is already over 1 at 0.3 eV, the lowest energy that is looked at, so no onset is given.", "The absorption of a small sphere of it in water has no strong, clear peak between 0.5 and 5 eV, but rises to 69 μm² per μm³ by 5 eV. The sphere's plasmon needs ε₁ near −3.5 and a small ε₂.", "From 2.32 eV to 2.51 eV, ε₁ is negative for one polarisation and positive for another, and that is the widest of several such stretches. But to count as hyperbolic it has to be larger in size than ε₂ in both, and no such range is 0.05 eV wide. Within that stretch it comes nearest at 2.43 eV, where ε is −2.4 + 35i across c and 2.4 + 34i along c."]}, "run_times": {"this_property": ["r²SCAN single point with independent-particle optics (12 atoms, 324 k-points, 162-point k-mesh for the optics, 209 bands, k·p interpolation between the k-points): 3.3 min on 4 vCPUs (AMD EPYC)."]}}